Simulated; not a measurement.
{"formula": "In3GaN4", "space_group": "Cm", "property": "infrared spectrum", "method": {"name": "r²SCAN, from the harmonic vibrations at Γ and the Born charges", "program": "dft", "known_error": "In our tests of r²SCAN on 200 measured infrared and Raman lines of 41 crystals, half of the frequencies were within 1.6% and nine in ten within 7%, soft ones worst, but no intensity was compared with a measurement."}, "notes": ["By symmetry, the optical modes are 14A′ + 7A″, seen in both Raman and infrared spectra.", "The lines are at their harmonic, transverse frequencies. Stability away from Γ wasn't calculated. Intensities are areas, averaged over directions and for a mole of the formula as it's written. A relative one has the largest as 100. Brackets give the direction of the field that is absorbed. Only the main shares of the kinetic energy are given. A line with no motion named may still stretch bonds."], "caution": "The crystal's structure or ground state is in some doubt; see the notes after the results.", "structure": {"cell": {"a": 12.681, "b": 3.449, "c": 5.992, "beta": 117.93}, "sites": [["In", "2a", 0, 0, 0], ["In", "2a", 0.2441, 0, 0.9068], ["In", "2a", 0.4888, 0, 0.4893], ["Ga", "2a", 0.7457, 0, 0.4176], ["N", "2a", 0.1947, 0, 0.2137], ["N", "2a", 0.4337, 0, 0.0975], ["N", "2a", 0.6827, 0, 0.6624], ["N", "2a", 0.9213, 0, 0.5933]], "relaxed_in": "r²SCAN", "starting_structure": "an ordered model of a disordered alloy, made by putting other elements into a structure from the Materials Project or the Crystallography Open Database and relaxing it with the learned potential PET-OMat"}, "values": {"infrared_active_lines": 21, "strongest_line_cm-1": 466, "its_intensity_km_per_mol": 2652, "total_intensity_km_per_mol": 7911, "highest_polar_longitudinal_frequency_cm-1": 636, "lines": [{"frequency_cm-1": 90, "symmetry": "A″ (∥ b)", "relative_intensity": 0, "raman_active": true, "kinetic_energy": "In 88%"}, {"frequency_cm-1": 91, "symmetry": "A′ (⊥ b)", "relative_intensity": 0, "raman_active": true, "kinetic_energy": "In 89%"}, {"frequency_cm-1": 107, "symmetry": "A″ (∥ b)", "relative_intensity": 0, "raman_active": true, "kinetic_energy": "In 92%"}, {"frequency_cm-1": 111, "symmetry": "A′ (⊥ b)", "relative_intensity": 0, "raman_active": true, "kinetic_energy": "In 73%, Ga 19%"}, {"frequency_cm-1": 123, "symmetry": "A′ (⊥ b)", "relative_intensity": 0, "raman_active": true, "kinetic_energy": "In 67%, Ga 25%"}, {"frequency_cm-1": 142, "symmetry": "A″ (∥ b)", "relative_intensity": 0, "raman_active": true, "kinetic_energy": "Ga 70%, In 23%"}, {"frequency_cm-1": 241, "symmetry": "A′ (⊥ b)", "relative_intensity": 0, "raman_active": true, "kinetic_energy": "In 97%"}, {"frequency_cm-1": 261, "symmetry": "A′ (⊥ b)", "relative_intensity": 0, "raman_active": true, "kinetic_energy": "Ga 51%, In 47%"}, {"frequency_cm-1": 262, "symmetry": "A′ (⊥ b)", "relative_intensity": 0, "raman_active": true, "kinetic_energy": "In 49%, Ga 48%"}, {"frequency_cm-1": 429, "symmetry": "A″ (∥ b)", "relative_intensity": 49, "raman_active": true, "kinetic_energy": "N 88%", "motion": "stretches Ga–N"}, {"frequency_cm-1": 466, "symmetry": "A′ (⊥ b)", "relative_intensity": 100, "raman_active": true, "kinetic_energy": "N 87%"}, {"frequency_cm-1": 468, "symmetry": "A′ (⊥ b)", "relative_intensity": 57, "raman_active": true, "kinetic_energy": "N 87%", "motion": "stretches Ga–N"}, {"frequency_cm-1": 501, "symmetry": "A″ (∥ b)", "relative_intensity": 12, "raman_active": true, "kinetic_energy": "N 94%"}, {"frequency_cm-1": 503, "symmetry": "A′ (⊥ b)", "relative_intensity": 29, "raman_active": true, "kinetic_energy": "N 91%"}, {"frequency_cm-1": 510, "symmetry": "A″ (∥ b)", "relative_intensity": 31, "raman_active": true, "kinetic_energy": "N 92%"}, {"frequency_cm-1": 518, "symmetry": "A′ (⊥ b)", "relative_intensity": 6, "raman_active": true, "kinetic_energy": "N 94%"}, {"frequency_cm-1": 543, "symmetry": "A′ (⊥ b)", "relative_intensity": 0, "raman_active": true, "kinetic_energy": "N 93%", "motion": "stretches Ga–N"}, {"frequency_cm-1": 548, "symmetry": "A″ (∥ b)", "relative_intensity": 4, "raman_active": true, "kinetic_energy": "N 92%"}, {"frequency_cm-1": 600, "symmetry": "A′ (⊥ b)", "relative_intensity": 1, "raman_active": true, "kinetic_energy": "N 98%"}, {"frequency_cm-1": 610, "symmetry": "A′ (⊥ b)", "relative_intensity": 4, "raman_active": true, "kinetic_energy": "N 99%"}, {"frequency_cm-1": 618, "symmetry": "A′ (⊥ b)", "relative_intensity": 2, "raman_active": true, "kinetic_energy": "N 99%"}]}, "ground_state": {"method": "r²SCAN", "program": "dft", "energy_above_hull_meV_per_atom": 47, "magnetic_order": "none"}, "notes_on_the_results": {"notes": ["The Born charges, as means over directions and each element's atoms, are 2.90 for In, 2.80 for Ga and −2.88 for N.", "The remaining notes are on the crystal's structure and ground state.", "Another structure of this formula, one from the Materials Project in space group P6_3mc, lies 26 meV per atom below the crystal.", "In r²SCAN, a gap as narrow as this crystal's is often half the real one, or less."]}, "run_times": {"this_property": ["r²SCAN DFPT Γ-point phonons, permittivity and Born charges with their ground state (8 atoms, 384 k-points, 384-point k-mesh for the density and further k-points of its own for the field's response): 63 s on 16 vCPUs (AMD EPYC)."]}}